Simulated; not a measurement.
{"formula": "Ba3Ca2Au4Zn2", "space_group": "P-3m1", "property": "orbital make-up of the electronic states", "method": {"name": "r²SCAN, with Löwdin's projections of the states", "program": "our DFT code", "known_error": "In our tests on 61 crystals, our DFT code and VASP agreed within 0.05 eV on a centre and 1 point on a share nine times in ten, but another choice of orbitals often changes a share by 10 to 60% of itself, and typically moves a centre by 0.1 eV, or by 0.3 for an early metal's d and 0.7 for a metal's p."}, "notes": ["Our DFT code projects the states on free atoms' orbitals, made orthogonal by Löwdin's method, and our own script averages over energy, so counts and shares are approximate.", "A shell's centre is the mean energy of the middle 80% of its filled states, over all its element's atoms, and its marks are the means around their 10% and 90% points. Its count includes its share of the bonds, so a formally empty shell has one too.", "In our tests against measurement (in arXiv:1505.05245 and arXiv:2007.11150), r²SCAN put the d states of Zn and Cd 1.6 to 3.2 eV too high.", "Energies are from the Fermi level, and states are counted down to −12 eV, or −17 for Ba 5p and Zn 3d. A shell may have gaps between its marks, so its centre is a mean and needn't be a level. Weight in a distant band can pull a mark far out, and the centre too.", "Densities of states are of both spins, and are converged to about 5%, except beside narrow peaks and in dips. Those at the Fermi level are averaged over about 0.1 eV, so beside a steep edge they take in its tail.", "The empty d shells of Ba and Ca are projected on for the shares, and not for the counts.", "The d shells of Ba and Ca are wide enough to take in part of the neighbours' states, so their weight at the Fermi level can be too high.", "These states are calculated without spin–orbit coupling, which would split Au 5d and Ba 5p."], "caution": "Some of these results are doubtful; see the notes after them.", "structure": {"cell": {"a": 4.731, "c": 17.209}, "sites": [["Ba", "1a", 0, 0, 0], ["Ba", "2c", 0, 0, 0.2531], ["Ca", "2d", "1/3", "2/3", 0.435], ["Au", "2d", "1/3", "2/3", 0.1283], ["Au", "2d", "1/3", "2/3", 0.6236], ["Zn", "2d", "1/3", "2/3", 0.8726]], "relaxed_in": "r²SCAN", "starting_structure": "a calculated one from the Alexandria database"}, "values": {"filled_shells": {"Ba 5p": {"electrons_per_atom": 6.0, "centre_eV": -14.05, "lower_mark_eV": -14.2, "upper_mark_eV": -13.9}, "Au 5d": {"electrons_per_atom": 9.8, "centre_eV": -4.8, "lower_mark_eV": -5.2, "upper_mark_eV": -4.4}, "Zn 3d": {"electrons_per_atom": 10.0, "centre_eV": -7.51, "lower_mark_eV": -7.6, "upper_mark_eV": -7.4}}, "states_at_the_fermi_level_per_eV_per_atom": 0.54, "mean_states_per_eV_per_atom_in_ranges_from_the_fermi_level": {"−1.5 to 0 eV": 0.42, "−0.3 to 0 eV": 0.59, "0 to 0.3 eV": 0.48, "0 to 1.5 eV": 0.89}, "shares_at_the_fermi_level_percent": {"Ba 5d": 40, "Ca 3d": 10, "Au 5d": 2, "the rest": 47}, "states_at_the_fermi_level_per_eV_per_atom_of_its_element": {"Ba 5d": 0.78, "Ca 3d": 0.31, "Au 5d": 0.033, "Zn 3d": 0.004}}, "ground_state": {"method": "r²SCAN", "program": "our DFT code", "energy_above_hull_meV_per_atom": 61, "magnetic_order": "none"}, "notes_on_the_results": {"notes": ["Within 1.5 eV of the Fermi level the density of states, per eV and atom and averaged over about 0.1 eV, is highest (1.24) at +0.95 eV. Within 1.5 eV of the Fermi level it is lowest (0.15) at the lower end of that range.", "The rest of the states lies in shells that aren't named, such as most elements' outer s, or in no orbital, as between the atoms. At the Fermi level it is so large that the named shells are a poor description. Most metals' empty p shells aren't projected on, so their neighbours' counts and shares take in part of that weight."]}, "run_times": {"this_property": ["Our DFT code, r²SCAN single point with density of states, 2 runs (11 atoms, 243 k-points, 1,024-point k-mesh for the density of states): 24 to 28 s each on 16 vCPUs (AMD EPYC).", "Of these, the runs added for the analysis of the shells (methods run: r²SCAN) used 6.4 vCPU-minutes.", "Of these, the runs added for the analysis of the Fermi level (methods run: r²SCAN) used 7.5 vCPU-minutes.", "A calculation may also rest on runs that weren't added for it."]}}